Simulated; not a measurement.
{"formula": "Ni2Pt8Zn", "space_group": "C2/m", "property": "magnetocrystalline anisotropy and orbital moments", "method": {"name": "r²SCAN with spin–orbit coupling, in the projected form, by second variation, summed by tetrahedra", "program": "dft", "known_error": "On 20 ferromagnetic metals in our tests, given their measured structures and orders, it had the measured easy direction for 16 and the anisotropy constant within a factor of two for 10, but another order can reverse its sign. r²SCAN has no unique form for spins that can tilt. On 60 random magnets with small cells, in the DFT code but with smearing, older PAW data and coarser k-meshes, the spin–orbit part in its multicollinear form, which we trust less, differed from the projected form's by a median of 21%, and had the other sign for 6. In the projected form, second variation came within 10% of self-consistent runs for 56 of the 58 of those that had both."}, "notes": ["The anisotropy field is 2K/M, the magnetic hardness is √(K/μ₀M²), and the bound on the energy product is for a coercivity as large as that field.", "With so heavy an element, second variation can be a third off a self-consistent result.", "The anisotropy is for 0 K, and includes the dipolar energy. We haven't tested the orbital moments against measurements.", "An element's sites are numbered as they come in the structure.", "The remaining notes are on the crystal's structure and ground state.", "r²SCAN can give a metal moments that are too large, or that the real one lacks, and can choose the wrong order."], "structure": {"cell": {"a": 13.877, "b": 3.886, "c": 6.126, "beta": 106.1}, "sites": [["Ni", "4i", 0.2739, 0, 0.3617], ["Pt", "4i", 0.0976, 0, 0.4571], ["Pt", "4i", 0.1809, 0, 0.9217], ["Pt", "4i", 0.3575, 0, 0.8013], ["Pt", "4i", 0.4537, 0, 0.2713], ["Zn", "2a", 0, 0, 0]], "relaxed_in": "r²SCAN", "starting_structure": "a calculated one from the Alexandria database"}, "values": {"anisotropy_constant_MJ_per_m3": 3.56, "anisotropy_energy_meV_per_magnetic_atom": 1.8, "easy_axis": "b", "hard_axis": "[201]", "direction_is_clear_of_the_k_point_error": true, "anisotropy_field_T": 34, "magnetic_hardness_parameter": 7.92, "bound_on_the_energy_product_kJ_per_m3": 14, "spin_magnetisation_T": 0.27, "orbital_moments_μB": {"spins along b": {"Ni": 0.007, "Pt1": 0.066, "Pt2": 0.051, "Pt3": 0.057, "Pt4": 0.033}, "spins along [0.03 0 1]": {"Ni": 0.024, "Pt1": 0.051, "Pt2": 0.035, "Pt3": 0.044, "Pt4": 0.042}}}, "ground_state": {"method": "r²SCAN", "program": "dft", "energy_above_hull_meV_per_atom": 30, "magnetic_order": "ferromagnetic"}, "notes_on_the_results": {"notes": ["Spin–orbit coupling is added to the collinear state by second variation. In r²SCAN the spin moments within atomic spheres are Ni 1.09, Pt1 0.24, Pt2 0.17, Pt3 0.25, Pt4 0.17 μB.", "The easiest direction is b. Spins along [0.03 0 1] cost 1.76 meV per magnetic atom more, and along [201], the hardest, 2.95. The barrier between the first two is K = 3.56 MJ/m³, to within about 0.37 from the k-points and how they are summed.", "In meV per magnetic atom, the energy along [0.03 0 1] less that along b is made of +1.40 from spin–orbit coupling in second variation with smearing, +0.36 from removing the smearing and +0.00 from the dipolar fields between the atoms (without a sample's shape). Half the change in each element's spin–orbit energy is Ni −0.10, Pt +0.89, Zn +0.00. That splits what two elements cause together equally between them, and would add up to the first part if second order were exact. Here the shares add up to +0.79, which is far from it, so they are at best a rough guide to which element causes the anisotropy.", "Orbital moments are means over a site's atoms, projected on orthogonalised (Löwdin) atomic orbitals, in second variation, and positive where parallel to the atom's spin.", "The dipolar part is summed over the spin density of the run without spin–orbit coupling. It leaves out each atom's field on itself, taking an atom to be all the points that lie nearest to it.", "In its projected form, r²SCAN sees the spin density only along the direction that is being tested, so a tilt of the spins away from that direction has no exchange field.", "The finest k-mesh has 7,290 points. The directions' energies are summed on it by tetrahedra, which have no smearing but converge more slowly with the k-mesh. The density, the spin and orbital moments and the elements' shares have a Gaussian smearing of 0.1 eV. The PAW data and the cutoff, of 627 eV, are the defaults of the DFT code."]}, "run_times": {"this_property": ["r²SCAN single point (11 atoms, 270 k-points, spin-polarised): 83 s on 8 vCPUs (Intel Xeon).", "NumPy and SciPy, dipolar sum over the spin density: 8 s on 8 vCPUs (Intel Xeon).", "r²SCAN single point with force-theorem magnetic anisotropy, continued from the converged state, 2 runs (11 atoms, 270 k-points, spin-polarised): 11 min (2,160-point k-mesh for the non-self-consistent bands) and 29 min (7,290-point k-mesh for the non-self-consistent bands) on 8 vCPUs (Intel Xeon).", "Together these used 5.4 vCPU-hours."]}}